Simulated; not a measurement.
{"material": "monolayer WSSe (Se side down) on NiSi₂(110)", "family": "contacts to monolayer semiconductors", "design": {"channel": "Se-down-WSSe", "contact": "NiSi2", "face": "(110)"}, "system": "monolayer WSSe (Se side down) on NiSi₂(110)", "channel": "WSSe (Se side down)", "contact": "NiSi₂", "contact_structure": "fluorite", "contact_face": "(110)", "method": "One unstrained sheet on a slab of the contact, relaxed in r²SCAN+rVV10 by our DFT code, with 0.1 eV of Gaussian smearing, from a structure that the learned potential PET-MAD had chosen and relaxed. The free sheet's HSE06 band edges, with spin–orbit shifts from r²SCAN in VASP, are placed by the electrostatic potential at the sheet's innermost atoms. The values are the cells' weighted mean.", "check_against_measurements": {"summary": "Against published spectra of 18 monolayers on clean conductors (such as those of Bruix et al.), hole barriers were 0.20 eV off (root mean square, and 0.64 at worst), and the change from one channel to another 0.13 eV off, while three monolayer transistors' electron barriers (Xing et al. and Liu et al.) were 0.16 to 0.63 eV under the calculated ones. The change from one contact to another is much less sure: in those spectra it was 0.23 eV off, no better than predicting no change (0.20), and in devices, mostly of thicker flakes that were calculated as one sheet, it was 0.34 eV off against 0.42, a gain that rests on one laboratory's series, with only 5 of 14 large calculated changes measured at half their size or more. One more measured contact gave no result, as its relaxation didn't settle. A later comparison, with one spectrum each of MoSSe, WSSe, PtTe₂, phosphorene, arsenene and PbI₂ (such as that of Sakano et al.), was worse: their hole barriers were 0.38 eV off (0.73 for phosphorene), and a change of channel 0.41 eV, against 0.73 for predicting none. Beyond those, only the dichalcogenides of Mo and W, PtSe₂, InSe and GaSe were compared. The other properties, the metallic compounds and most of the other contacts weren't.", "properties": {"electron barrier": {"bar": "missed, with an error of 0.23 eV in a change of contact in spectra, against 0.20 for predicting no change, though it met the bar in devices and, over all the spectra, for a change of channel", "least_change_taken_as_resolved": "0.45 eV"}, "hole barrier": {"bar": "missed, with an error of 0.23 eV in a change of contact in spectra, against 0.20 for predicting no change, though it met the bar in devices and, over all the spectra, for a change of channel", "least_change_taken_as_resolved": "0.45 eV"}}, "failed": {"a barrier's change between two contacts, against spectra": "an error in a change of 0.23 eV, against a bar of 0.40 and 0.20 for predicting no change, though it beat that against devices"}}, "limits": "This is an ideal, clean and static contact to an undoped sheet, unlike a metal that is evaporated straight onto one. The free sheet's edges are moved rigidly, which leaves out the contact's screening of the gap and the mixing of their states. Barriers read from transistors can be far lower. Only pure Fe, Co and Ni have spin, and no charge density wave is looked for, though a contact's free top layer can relax into one. The sheet can shift one thin slab's work function by up to about 0.3 eV.", "notes": ["its edges are moved with the potential at its middle, so once carriers enter a band that lies on one side, the barriers can be off by about 0.3 eV"], "definitions": "The electron barrier is the sheet's conduction edge less the Fermi level, and the hole barrier the Fermi level less its valence edge. The spacing is between the two facing planes of atoms. The work of separation parts the two without letting either relax.", "free_sheet": {"structure": "Janus 2H", "lattice_A": [3.233, 3.233], "ionisation_energy_eV": 5.216, "electron_affinity_eV": 3.286}, "values": {"electron_barrier_eV": 1.469, "hole_barrier_eV": 0.461, "work_function_of_slab_underside_eV": 5.031, "vacuum_level_change_on_adding_sheet_eV": 0.452, "rigid_work_of_separation_J_per_m2": 0.353, "spacing_between_outer_planes_A": 3.42}, "cells": [{"contact_thickness": "5 planes", "contact_strains": [0.0417, 0.0207], "area_A2": 108.62, "weight": 0.5, "values": {"electron_barrier_eV": 1.528, "hole_barrier_eV": 0.402, "work_function_of_slab_underside_eV": 5.089, "vacuum_level_change_on_adding_sheet_eV": 0.454, "rigid_work_of_separation_J_per_m2": 0.35, "spacing_between_outer_planes_A": 3.425}, "largest_force_eV_per_A": 0.026, "structure_from_learned_potential": {"cell_A": [[-9.699, 0.0, 0.0], [3.233, -11.199, 0.0], [0.0, 0.0, 28.173]], "symbols": ["W", "S", "Se", "W", "S", "Se", "W", "S", "Se", "W", "S", "Se", "W", "S", "Se", "W", "S", "Se", "W", "S", "Se", "W", "S", "Se", "W", "S", "Se", "W", "S", "Se", "W", "S", "Se", "W", "S", "Se", "Si", "Si", "Si", "Si", "Si", "Si", "Si", "Si", "Si", "Si", "Ni", "Ni", "Ni", "Ni", "Ni", "Si", "Si", "Si", "Si", "Si", "Si", "Si", "Si", "Si", "Si", "Ni", "Ni", "Ni", "Ni", "Ni", "Si", "Si", "Si", "Si", "Si", "Si", "Si", "Si", "Si", "Si", "Ni", "Ni", "Ni", "Ni", "Ni", "Si", "Si", "Si", "Si", "Si", "Si", "Si", "Si", "Si", "Si", "Ni", "Ni", "Ni", "Ni", "Ni", "Si", "Si", "Si", "Si", "Si", "Si", "Si", "Si", "Si", "Si", "Ni", "Ni", "Ni", "Ni", "Ni"], "positions_A": [[-9.271, -15.647, 19.639], [-9.272, -13.78, 21.172], [-9.268, -13.78, 17.944], [-10.886, -12.846, 19.636], [-10.889, -10.981, 21.173], [-10.884, -10.978, 17.945], [-12.505, -10.048, 19.638], [-12.508, -8.18, 21.169], [-12.496, -8.181, 17.941], [-6.036, -15.646, 19.635], [-6.035, -13.778, 21.168], [-6.041, -13.78, 17.938], [-7.655, -12.846, 19.639], [-7.651, -10.978, 21.171], [-7.659, -10.982, 17.944], [-9.271, -10.046, 19.641], [-9.267, -8.178, 21.171], [-9.275, -8.185, 17.94], [-10.887, -7.248, 19.64], [-10.886, -5.379, 21.173], [-10.886, -5.381, 17.951], [-2.803, -15.647, 19.626], [-2.806, -13.782, 21.164], [-2.797, -13.775, 17.93], [-4.421, -12.846, 19.629], [-4.423, -10.983, 21.165], [-4.416, -10.981, 17.932], [-6.037, -10.048, 19.631], [-6.038, -8.18, 21.161], [-6.034, -8.186, 17.93], [-7.655, -7.249, 19.628], [-7.65, -5.383, 21.162], [-7.655, -5.38, 17.932], [-4.421, -7.246, 19.628], [-4.425, -5.382, 21.164], [-4.414, -5.377, 17.932], [0.024, -0.037, 14.568], [-3.215, -2.271, 14.568], [0.005, -6.739, 14.557], [-6.448, -4.516, 14.55], [-3.217, -9.001, 14.571], [-8.101, -2.198, 14.561], [-1.626, -4.446, 14.568], [1.604, -8.934, 14.547], [-4.86, -6.678, 14.559], [-4.871, 0.044, 14.574], [0.813, -4.477, 14.462], [-2.431, -6.721, 14.463], [-2.426, -0.005, 14.468], [-5.656, -8.96, 14.48], [-5.658, -2.239, 14.484], [-6.466, -7.84, 12.697], [0.0, -10.08, 12.697], [0.0, -3.36, 12.697], [-6.466, -1.12, 12.697], [-3.233, -5.6, 12.697], [-4.85, -10.08, 12.697], [-1.616, -1.12, 12.697], [-8.082, -5.6, 12.697], [-4.85, -3.36, 12.697], [-1.616, -7.84, 12.697], [-8.891, -1.12, 12.589], [-2.425, -3.36, 12.589], [0.808, -7.84, 12.589], [-5.658, -5.6, 12.589], [-2.425, -10.08, 12.589], [-6.466, -4.48, 10.779], [0.0, -6.72, 10.779], [0.0, 0.0, 10.779], [-3.233, -8.96, 10.779], [-3.233, -2.24, 10.779], [-4.85, -6.72, 10.779], [1.616, -8.96, 10.779], [-8.082, -2.24, 10.779], [-4.85, 0.0, 10.779], [-1.616, -4.48, 10.779], [-5.658, -8.96, 10.789], [-2.425, 0.0, 10.789], [0.808, -4.48, 10.789], [-5.658, -2.24, 10.789], [-2.425, -6.72, 10.789], [-6.466, -1.12, 8.876], [0.0, -3.36, 8.876], [-6.466, -7.84, 8.876], [-3.233, -5.6, 8.876], [0.0, -10.08, 8.876], [-4.85, -3.36, 8.876], [-8.082, -5.6, 8.876], [-4.85, -10.08, 8.876], [-1.616, -7.84, 8.876], [-1.616, -1.12, 8.876], [-5.658, -5.6, 8.962], [0.808, -7.84, 8.962], [-8.891, -1.12, 8.962], [-2.425, -10.08, 8.962], [-2.425, -3.36, 8.962], [-3.233, -8.96, 7.0], [-9.699, 0.0, 7.0], [-6.466, -4.48, 7.0], [-3.233, -2.24, 7.0], [0.0, -6.72, 7.0], [-4.85, 0.0, 7.0], [-8.082, -2.24, 7.0], [-4.85, -6.72, 7.0], [-1.616, -4.48, 7.0], [1.616, -8.96, 7.0], [-5.658, -2.24, 7.108], [0.808, -4.48, 7.108], [-5.658, -8.96, 7.108], [-2.425, -6.72, 7.108], [-2.425, 0.0, 7.108]]}, "structure_after_dft": {"cell_A": [[-9.699, 0.0, 0.0], [3.233, -11.199, 0.0], [0.0, 0.0, 28.173]], "symbols": ["W", "S", "Se", "W", "S", "Se", "W", "S", "Se", "W", "S", "Se", "W", "S", "Se", "W", "S", "Se", "W", "S", "Se", "W", "S", "Se", "W", "S", "Se", "W", "S", "Se", "W", "S", "Se", "W", "S", "Se", "Si", "Si", "Si", "Si", "Si", "Si", "Si", "Si", "Si", "Si", "Ni", "Ni", "Ni", "Ni", "Ni", "Si", "Si", "Si", "Si", "Si", "Si", "Si", "Si", "Si", "Si", "Ni", "Ni", "Ni", "Ni", "Ni", "Si", "Si", "Si", "Si", "Si", "Si", "Si", "Si", "Si", "Si", "Ni", "Ni", "Ni", "Ni", "Ni", "Si", "Si", "Si", "Si", "Si", "Si", "Si", "Si", "Si", "Si", "Ni", "Ni", "Ni", "Ni", "Ni", "Si", "Si", "Si", "Si", "Si", "Si", "Si", "Si", "Si", "Si", "Ni", "Ni", "Ni", "Ni", "Ni"], "positions_A": [[-9.27, -15.646, 19.658], [-9.272, -13.778, 21.187], [-9.266, -13.781, 17.965], [-10.887, -12.847, 19.651], [-10.894, -10.981, 21.183], [-10.878, -10.977, 17.959], [-12.504, -10.047, 19.643], [-12.513, -8.181, 21.176], [-12.492, -8.174, 17.947], [-6.035, -15.646, 19.65], [-6.027, -13.778, 21.176], [-6.045, -13.784, 17.944], [-7.651, -12.847, 19.655], [-7.643, -10.978, 21.181], [-7.666, -10.984, 17.95], [-9.27, -10.044, 19.663], [-9.262, -8.176, 21.189], [-9.278, -8.187, 17.96], [-10.885, -7.248, 19.663], [-10.883, -5.378, 21.188], [-10.887, -5.384, 17.961], [-2.803, -15.648, 19.629], [-2.81, -13.784, 21.164], [-2.796, -13.774, 17.926], [-4.42, -12.845, 19.63], [-4.422, -10.983, 21.165], [-4.416, -10.979, 17.926], [-6.033, -10.05, 19.633], [-6.034, -8.184, 21.162], [-6.037, -8.184, 17.926], [-7.653, -7.25, 19.639], [-7.645, -5.382, 21.167], [-7.662, -5.383, 17.935], [-4.422, -7.244, 19.634], [-4.429, -5.383, 21.171], [-4.409, -5.374, 17.937], [0.037, -0.054, 14.544], [-3.207, -2.294, 14.539], [0.021, -6.765, 14.546], [-6.437, -4.537, 14.541], [-3.21, -9.027, 14.544], [-8.108, -2.178, 14.541], [-1.638, -4.424, 14.55], [1.592, -8.907, 14.538], [-4.872, -6.663, 14.542], [-4.884, 0.058, 14.544], [0.814, -4.473, 14.463], [-2.429, -6.724, 14.467], [-2.426, -0.002, 14.471], [-5.656, -8.96, 14.478], [-5.658, -2.238, 14.487], [-6.466, -7.84, 12.693], [0.0, -10.08, 12.693], [0.0, -3.36, 12.693], [-6.466, -1.12, 12.693], [-3.233, -5.6, 12.693], [-4.85, -10.08, 12.693], [-1.616, -1.12, 12.693], [-8.082, -5.6, 12.693], [-4.85, -3.36, 12.693], [-1.616, -7.84, 12.693], [-8.891, -1.12, 12.58], [-2.425, -3.36, 12.58], [0.808, -7.84, 12.58], [-5.658, -5.6, 12.58], [-2.425, -10.08, 12.58], [-6.466, -4.48, 10.77], [0.0, -6.72, 10.77], [0.0, 0.0, 10.77], [-3.233, -8.96, 10.77], [-3.233, -2.24, 10.77], [-4.85, -6.72, 10.77], [1.616, -8.96, 10.77], [-8.082, -2.24, 10.77], [-4.85, 0.0, 10.77], [-1.616, -4.48, 10.77], [-5.658, -8.96, 10.78], [-2.425, 0.0, 10.78], [0.808, -4.48, 10.78], [-5.658, -2.24, 10.78], [-2.425, -6.72, 10.78], [-6.466, -1.12, 8.874], [0.0, -3.36, 8.874], [-6.466, -7.84, 8.874], [-3.233, -5.6, 8.874], [0.0, -10.08, 8.874], [-4.85, -3.36, 8.874], [-8.082, -5.6, 8.874], [-4.85, -10.08, 8.874], [-1.616, -7.84, 8.874], [-1.616, -1.12, 8.874], [-5.658, -5.6, 8.947], [0.808, -7.84, 8.947], [-8.891, -1.12, 8.947], [-2.425, -10.08, 8.947], [-2.425, -3.36, 8.947], [-3.233, -8.96, 7.013], [-9.699, 0.0, 7.013], [-6.466, -4.48, 7.013], [-3.233, -2.24, 7.013], [0.0, -6.72, 7.013], [-4.85, 0.0, 7.013], [-8.082, -2.24, 7.013], [-4.85, -6.72, 7.013], [-1.616, -4.48, 7.013], [1.616, -8.96, 7.013], [-5.658, -2.24, 7.104], [0.808, -4.48, 7.104], [-5.658, -8.96, 7.104], [-2.425, -6.72, 7.104], [-2.425, 0.0, 7.104]]}}, {"contact_thickness": "6 planes", "contact_strains": [0.0417, 0.0207], "area_A2": 108.62, "weight": 0.5, "values": {"electron_barrier_eV": 1.41, "hole_barrier_eV": 0.52, "work_function_of_slab_underside_eV": 4.974, "vacuum_level_change_on_adding_sheet_eV": 0.45, "rigid_work_of_separation_J_per_m2": 0.357, "spacing_between_outer_planes_A": 3.416}, "largest_force_eV_per_A": 0.032, "structure_from_learned_potential": {"cell_A": [[-9.699, 0.0, 0.0], [3.233, -11.199, 0.0], [0.0, 0.0, 30.047]], "symbols": ["W", "S", "Se", "W", "S", "Se", "W", "S", "Se", "W", "S", "Se", "W", "S", "Se", "W", "S", "Se", "W", "S", "Se", "W", "S", "Se", "W", "S", "Se", "W", "S", "Se", "W", "S", "Se", "W", "S", "Se", "Si", "Si", "Si", "Si", "Si", "Si", "Si", "Si", "Si", "Si", "Ni", "Ni", "Ni", "Ni", "Ni", "Si", "Si", "Si", "Si", "Si", "Si", "Si", "Si", "Si", "Si", "Ni", "Ni", "Ni", "Ni", "Ni", "Si", "Si", "Si", "Si", "Si", "Si", "Si", "Si", "Si", "Si", "Ni", "Ni", "Ni", "Ni", "Ni", "Si", "Si", "Si", "Si", "Si", "Si", "Si", "Si", "Si", "Si", "Ni", "Ni", "Ni", "Ni", "Ni", "Si", "Si", "Si", "Si", "Si", "Si", "Si", "Si", "Si", "Si", "Ni", "Ni", "Ni", "Ni", "Ni", "Si", "Si", "Si", "Si", "Si", "Si", "Si", "Si", "Si", "Si", "Ni", "Ni", "Ni", "Ni", "Ni"], "positions_A": [[-4.719, -9.794, 21.514], [-4.715, -7.925, 23.045], [-4.722, -7.93, 19.82], [-6.335, -6.994, 21.514], [-6.334, -5.125, 23.045], [-6.337, -5.129, 19.82], [-7.952, -4.193, 21.513], [-7.952, -2.326, 23.047], [-7.95, -2.326, 19.821], [-1.487, -9.794, 21.499], [-1.485, -7.929, 23.034], [-1.483, -7.926, 19.804], [-3.101, -6.991, 21.503], [-3.102, -5.125, 23.036], [-3.105, -5.127, 19.804], [-4.72, -4.192, 21.506], [-4.716, -2.325, 23.038], [-4.728, -2.326, 19.806], [-6.336, -1.392, 21.512], [-6.331, 0.475, 23.042], [-6.343, 0.47, 19.812], [1.747, -9.792, 21.506], [1.744, -7.928, 23.042], [1.754, -7.924, 19.814], [0.131, -6.993, 21.504], [0.126, -5.127, 23.039], [0.14, -5.121, 19.808], [-1.487, -4.192, 21.501], [-1.492, -2.328, 23.036], [-1.478, -2.325, 19.806], [-3.103, -1.393, 21.498], [-3.105, 0.472, 23.034], [-3.094, 0.473, 19.8], [0.129, -1.394, 21.513], [0.127, 0.474, 23.046], [0.136, 0.471, 19.819], [0.031, -0.056, 16.45], [-3.195, -2.296, 16.432], [0.029, -6.773, 16.42], [-6.438, -4.526, 16.438], [-3.211, -9.006, 16.43], [-8.117, -2.182, 16.449], [-1.646, -4.426, 16.426], [1.588, -8.909, 16.433], [-4.875, -6.667, 16.431], [-4.885, 0.051, 16.425], [0.804, -4.48, 16.367], [-2.422, -6.718, 16.361], [-2.428, -0.003, 16.373], [-5.665, -8.961, 16.356], [-5.659, -2.243, 16.368], [-6.466, -7.84, 14.591], [0.0, -10.08, 14.591], [0.0, -3.36, 14.591], [-6.466, -1.12, 14.591], [-3.233, -5.6, 14.591], [-4.85, -10.08, 14.591], [-1.616, -1.12, 14.591], [-8.082, -5.6, 14.591], [-4.85, -3.36, 14.591], [-1.616, -7.84, 14.591], [-8.891, -1.12, 14.431], [-2.425, -3.36, 14.431], [0.808, -7.84, 14.431], [-5.658, -5.6, 14.431], [-2.425, -10.08, 14.431], [-6.466, -4.48, 12.63], [0.0, -6.72, 12.63], [0.0, 0.0, 12.63], [-3.233, -8.96, 12.63], [-3.233, -2.24, 12.63], [-4.85, -6.72, 12.63], [1.616, -8.96, 12.63], [-8.082, -2.24, 12.63], [-4.85, 0.0, 12.63], [-1.616, -4.48, 12.63], [-5.658, -8.96, 12.691], [-2.425, 0.0, 12.691], [0.808, -4.48, 12.691], [-5.658, -2.24, 12.691], [-2.425, -6.72, 12.691], [-6.466, -1.12, 10.798], [0.0, -3.36, 10.798], [-6.466, -7.84, 10.798], [-3.233, -5.6, 10.798], [0.0, -10.08, 10.798], [-4.85, -3.36, 10.798], [-8.082, -5.6, 10.798], [-4.85, -10.08, 10.798], [-1.616, -7.84, 10.798], [-1.616, -1.12, 10.798], [-5.658, -5.6, 10.744], [0.808, -7.84, 10.744], [-8.891, -1.12, 10.744], [-2.425, -10.08, 10.744], [-2.425, -3.36, 10.744], [-3.233, -8.96, 8.849], [-9.699, 0.0, 8.849], [-6.466, -4.48, 8.849], [-3.233, -2.24, 8.849], [0.0, -6.72, 8.849], [-4.85, 0.0, 8.849], [-8.082, -2.24, 8.849], [-4.85, -6.72, 8.849], [-1.616, -4.48, 8.849], [1.616, -8.96, 8.849], [-5.658, -2.24, 8.988], [0.808, -4.48, 8.988], [-5.658, -8.96, 8.988], [-2.425, -6.72, 8.988], [-2.425, 0.0, 8.988], [-3.233, -5.6, 7.0], [-6.466, -7.84, 7.0], [-6.466, -1.12, 7.0], [0.0, -10.08, 7.0], [0.0, -3.36, 7.0], [-1.616, -7.84, 7.0], [-4.85, -10.08, 7.0], [-4.85, -3.36, 7.0], [-1.616, -1.12, 7.0], [-8.082, -5.6, 7.0], [-2.425, -10.08, 7.086], [-8.891, -1.12, 7.086], [-5.658, -5.6, 7.086], [-2.425, -3.36, 7.086], [0.808, -7.84, 7.086]]}, "structure_after_dft": {"cell_A": [[-9.699, 0.0, 0.0], [3.233, -11.199, 0.0], [0.0, 0.0, 30.047]], "symbols": ["W", "S", "Se", "W", "S", "Se", "W", "S", "Se", "W", "S", "Se", "W", "S", "Se", "W", "S", "Se", "W", "S", "Se", "W", "S", "Se", "W", "S", "Se", "W", "S", "Se", "W", "S", "Se", "W", "S", "Se", "Si", "Si", "Si", "Si", "Si", "Si", "Si", "Si", "Si", "Si", "Ni", "Ni", "Ni", "Ni", "Ni", "Si", "Si", "Si", "Si", "Si", "Si", "Si", "Si", "Si", "Si", "Ni", "Ni", "Ni", "Ni", "Ni", "Si", "Si", "Si", "Si", "Si", "Si", "Si", "Si", "Si", "Si", "Ni", "Ni", "Ni", "Ni", "Ni", "Si", "Si", "Si", "Si", "Si", "Si", "Si", "Si", "Si", "Si", "Ni", "Ni", "Ni", "Ni", "Ni", "Si", "Si", "Si", "Si", "Si", "Si", "Si", "Si", "Si", "Si", "Ni", "Ni", "Ni", "Ni", "Ni", "Si", "Si", "Si", "Si", "Si", "Si", "Si", "Si", "Si", "Si", "Ni", "Ni", "Ni", "Ni", "Ni"], "positions_A": [[-4.715, -9.794, 21.522], [-4.709, -7.923, 23.046], [-4.725, -7.932, 19.817], [-6.334, -6.993, 21.523], [-6.33, -5.123, 23.05], [-6.339, -5.13, 19.827], [-7.951, -4.193, 21.521], [-7.952, -2.324, 23.05], [-7.948, -2.326, 19.828], [-1.485, -9.794, 21.491], [-1.482, -7.929, 23.023], [-1.486, -7.924, 19.788], [-3.099, -6.992, 21.499], [-3.096, -5.126, 23.028], [-3.107, -5.127, 19.794], [-4.717, -4.193, 21.507], [-4.708, -2.325, 23.033], [-4.732, -2.328, 19.8], [-6.334, -1.39, 21.518], [-6.323, 0.478, 23.043], [-6.346, 0.468, 19.811], [1.746, -9.79, 21.505], [1.74, -7.926, 23.04], [1.759, -7.92, 19.811], [0.132, -6.992, 21.497], [0.122, -5.129, 23.032], [0.143, -5.118, 19.798], [-1.486, -4.19, 21.493], [-1.492, -2.329, 23.028], [-1.474, -2.322, 19.792], [-3.099, -1.395, 21.488], [-3.105, 0.469, 23.021], [-3.094, 0.474, 19.785], [0.13, -1.392, 21.515], [0.125, 0.475, 23.045], [0.139, 0.477, 19.821], [0.027, -0.071, 16.402], [-3.199, -2.304, 16.402], [0.025, -6.786, 16.398], [-6.44, -4.54, 16.404], [-3.206, -9.018, 16.405], [-8.117, -2.174, 16.406], [-1.646, -4.418, 16.402], [1.587, -8.902, 16.403], [-4.875, -6.655, 16.403], [-4.882, 0.064, 16.399], [0.804, -4.481, 16.367], [-2.423, -6.718, 16.359], [-2.427, -0.002, 16.373], [-5.66, -8.963, 16.361], [-5.657, -2.239, 16.369], [-6.466, -7.84, 14.594], [0.0, -10.08, 14.594], [0.0, -3.36, 14.594], [-6.466, -1.12, 14.594], [-3.233, -5.6, 14.594], [-4.85, -10.08, 14.594], [-1.616, -1.12, 14.594], [-8.082, -5.6, 14.594], [-4.85, -3.36, 14.594], [-1.616, -7.84, 14.594], [-8.891, -1.12, 14.41], [-2.425, -3.36, 14.41], [0.808, -7.84, 14.41], [-5.658, -5.6, 14.41], [-2.425, -10.08, 14.41], [-6.466, -4.48, 12.619], [0.0, -6.72, 12.619], [0.0, 0.0, 12.619], [-3.233, -8.96, 12.619], [-3.233, -2.24, 12.619], [-4.85, -6.72, 12.619], [1.616, -8.96, 12.619], [-8.082, -2.24, 12.619], [-4.85, 0.0, 12.619], [-1.616, -4.48, 12.619], [-5.658, -8.96, 12.702], [-2.425, 0.0, 12.702], [0.808, -4.48, 12.702], [-5.658, -2.24, 12.702], [-2.425, -6.72, 12.702], [-6.466, -1.12, 10.808], [0.0, -3.36, 10.808], [-6.466, -7.84, 10.808], [-3.233, -5.6, 10.808], [0.0, -10.08, 10.808], [-4.85, -3.36, 10.808], [-8.082, -5.6, 10.808], [-4.85, -10.08, 10.808], [-1.616, -7.84, 10.808], [-1.616, -1.12, 10.808], [-5.658, -5.6, 10.727], [0.808, -7.84, 10.727], [-8.891, -1.12, 10.727], [-2.425, -10.08, 10.727], [-2.425, -3.36, 10.727], [-3.233, -8.96, 8.849], [-9.699, 0.0, 8.849], [-6.466, -4.48, 8.849], [-3.233, -2.24, 8.849], [0.0, -6.72, 8.849], [-4.85, 0.0, 8.849], [-8.082, -2.24, 8.849], [-4.85, -6.72, 8.849], [-1.616, -4.48, 8.849], [1.616, -8.96, 8.849], [-5.658, -2.24, 9.003], [0.808, -4.48, 9.003], [-5.658, -8.96, 9.003], [-2.425, -6.72, 9.003], [-2.425, 0.0, 9.003], [-3.233, -5.6, 7.034], [-6.466, -7.84, 7.034], [-6.466, -1.12, 7.034], [0.0, -10.08, 7.034], [0.0, -3.36, 7.034], [-1.616, -7.84, 7.034], [-4.85, -10.08, 7.034], [-4.85, -3.36, 7.034], [-1.616, -1.12, 7.034], [-8.082, -5.6, 7.034], [-2.425, -10.08, 7.089], [-8.891, -1.12, 7.089], [-5.658, -5.6, 7.089], [-2.425, -3.36, 7.089], [0.808, -7.84, 7.089]]}}], "notes_on_the_results": {"notes": ["the sheet is polar, so its ionisation energy and affinity are those of the side that faces the contact; on the free sheet's far side the vacuum level differs from that side's by +0.71 eV, in r²SCAN"]}, "run_times": ["starting structure from the learned potential PET-MAD, 2 runs (111 to 126 atoms): 68 to 75 s each on 16 vCPUs (AMD EPYC).", "r²SCAN+rVV10 relaxation in our DFT code, 2 runs (111 to 126 atoms): 332 to 382 s each on 60 vCPUs (AMD EPYC, Intel Xeon).", "r²SCAN+rVV10 single point in our DFT code, 2 runs (111 to 126 atoms): 142 to 183 s each on 60 vCPUs (AMD EPYC, Intel Xeon).", "r²SCAN+rVV10 single points on the whole and its two parts in our DFT code, 2 runs (111 to 126 atoms): 270 to 315 s each on 60 vCPUs (Intel Xeon)."]}